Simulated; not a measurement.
{"formula": "BaCa2O3", "space_group": "P-3m1", "property": "phonon spectrum", "method": {"name": "harmonic phonons by finite displacements in r²SCAN", "program": "The DFT code for the forces and phonopy 4.13 for the interpolation, with our own scripts for the force constants and sums", "known_error": "In our tests of r²SCAN on insulators without moments, the highest optical frequency at Γ, without any longitudinal shift, was typically 1.3% from the measured one (91 crystals) and the entropy at 298 K 1.2% (62), with nine in ten within about 6 and 4%, but one soft polar mode was 30% too low."}, "notes": ["The force constants are from frozen waves at 8 distinct wavevectors, on a superlattice that is at least 14 Å across.", "The LO–TO splitting is from Born charges and ε∞ found by perturbation theory with r²SCAN.", "The optical frequencies at Γ are without the shift of the longitudinal modes.", "The sums over the modes are given whether or not the crystal survives to each temperature, and leave out anharmonicity and thermal expansion.", "An instability between the calculated wavevectors could be missed, as could a weak one to a uniform strain.", "The Debye temperature is that of a Debye spectrum with the same mean frequency, and can lie far from the usual one, which rests on the sound waves.", "The dispersion's lines are in the reciprocal axes of the conventional cell, and run from Γ up to the wave that doubles the primitive cell. A point with * is interpolated, which is least sure for the lowest branches, and can make a real mode imaginary. At ζ = 0 the longitudinal modes have their shift for that direction.", "The remaining notes are on the crystal's structure and ground state.", "The gap in r²SCAN is typically 20 to 30% too narrow, by our tests."], "values": {"has_imaginary_modes": false, "highest_frequency_cm-1": 515, "optical_frequencies_at_gamma_cm-1": [81, 81, 140, 140, 180, 211, 211, 245, 252, 252, 265, 265, 282, 463, 490], "highest_longitudinal_frequency_at_gamma_cm-1": 515, "frequencies_at_zone_boundary_cm-1": {"A": [48, 48, 77, 77, 98, 133, 133, 153, 219, 219, 238, 238, 273, 273, 302, 453, 496, 513], "L": [74, 75, 128, 160, 186, 199, 219, 229, 242, 249, 264, 269, 277, 299, 311, 355, 386, 443], "M": [76, 76, 126, 160, 186, 190, 219, 229, 238, 243, 263, 264, 269, 284, 332, 360, 416, 423]}, "dispersion_cm-1": {"(ζ, 0, 0)": {"ζ = 0": [0, 0, 0, 81, 87, 140, 140, 180, 211, 245, 252, 252, 262, 265, 282, 463, 490, 494], "ζ = 1/8*": [42, 46, 74, 95, 118, 146, 151, 192, 217, 241, 250, 259, 265, 268, 276, 452, 459, 498], "ζ = 1/4": [63, 73, 114, 125, 163, 167, 180, 226, 227, 245, 248, 262, 267, 272, 274, 407, 429, 482], "ζ = 3/8*": [73, 78, 128, 150, 180, 183, 216, 228, 241, 248, 257, 259, 273, 275, 305, 372, 409, 453], "ζ = 1/2": [76, 76, 126, 160, 186, 190, 219, 229, 238, 243, 263, 264, 269, 284, 332, 360, 416, 423]}, "(ζ, ζ, 0)": {"ζ = 0": [0, 0, 0, 81, 87, 140, 140, 180, 211, 245, 252, 252, 262, 265, 282, 463, 490, 494], "ζ = 1/6*": [74, 77, 117, 146, 167, 170, 202, 230, 239, 248, 250, 263, 267, 269, 284, 398, 411, 473], "ζ = 1/4": [74, 101, 123, 178, 193, 198, 226, 242, 247, 253, 267, 270, 278, 288, 325, 367, 367, 432], "ζ = 1/3*": [71, 120, 120, 198, 198, 206, 234, 234, 253, 265, 272, 272, 300, 300, 328, 370, 377, 377], "ζ = 1/2": [76, 76, 126, 160, 186, 190, 219, 229, 238, 243, 263, 264, 269, 284, 332, 360, 416, 423]}, "(0, 0, ζ)": {"ζ = 0": [0, 0, 0, 81, 81, 140, 140, 206, 211, 211, 252, 252, 265, 265, 282, 460, 490, 515], "ζ = 1/8*": [17, 17, 30, 80, 80, 139, 139, 199, 212, 212, 250, 250, 267, 267, 286, 459, 491, 514], "ζ = 1/4*": [32, 32, 60, 80, 80, 137, 137, 183, 214, 214, 245, 245, 270, 270, 293, 456, 493, 514], "ζ = 3/8*": [44, 44, 78, 78, 85, 134, 134, 164, 217, 217, 240, 240, 272, 272, 300, 454, 495, 513], "ζ = 1/2": [48, 48, 77, 77, 98, 133, 133, 153, 219, 219, 238, 238, 273, 273, 302, 453, 496, 513]}}, "density_of_states": {"bin_width_cm-1": 40, "percent_of_modes": [0, 9, 6, 8, 11, 15, 25, 8, 4, 4, 5, 4, 1]}, "mean_frequency_cm-1": 239, "mean_frequency_by_element_cm-1": {"Ba": 104, "Ca": 215, "O": 301}, "debye_temperature_of_the_mean_frequency_K": 459, "widest_gap_cm-1": 0, "zero_point_energy_meV_per_atom": 44.5, "vibrational_free_energy_meV_per_atom": {"50 K": 44, "100 K": 42, "200 K": 29, "298 K": 7, "600 K": -102, "1000 K": -304}, "vibrational_entropy_J_per_K_mol_atoms": {"50 K": 1.8, "100 K": 6.8, "200 K": 17.5, "298 K": 25.8, "600 K": 42.1, "1000 K": 54.6}, "isochoric_heat_capacity_J_per_K_mol_atoms": {"50 K": 3.9, "100 K": 11.2, "200 K": 19.2, "298 K": 22.0, "600 K": 24.2, "1000 K": 24.7}, "isochoric_specific_heat_at_298_K_J_per_g_K": 0.498, "mean_on_site_force_constant_N_per_m": {"Ba": 110, "Ca": 122, "O": 92}, "rms_displacement_along_one_axis_at_298_K_Å": {"Ba": 0.088, "Ca": 0.079, "O": 0.089}, "rms_displacement_along_one_axis_at_0_K_Å": {"Ba": 0.037, "Ca": 0.047, "O": 0.062}, "rms_displacement_by_axis_at_298_K_Å": {"Ba": {"c": 0.094, "perpendicular to c": 0.084}, "Ca": {"c": 0.076, "perpendicular to c": 0.081}, "O": {"c": 0.089, "perpendicular to c": 0.089}}}, "structure": {"cell": {"a": 3.546, "c": 8.839}, "sites": [["Ba", "1a", 0, 0, 0], ["Ca", "2d", "1/3", "2/3", 0.3474], ["O", "1b", 0, 0, 0.5], ["O", "2d", "1/3", "2/3", 0.8047]], "relaxed_in": "r²SCAN", "starting_structure": "a calculated one from the Open Quantum Materials Database"}, "ground_state": {"method": "r²SCAN", "program": "dft", "energy_above_hull_meV_per_atom": 88, "magnetic_order": "none"}, "notes_on_the_results": {"notes": ["The zone's boundary is listed only where a wave doubles the cell. The softest mode there has 94% of its kinetic energy on Ba, and moves the atoms mostly perpendicular to c. Ba moves furthest.", "The spectrum has no gap wider than 6 cm⁻¹."]}, "run_times": {"this_property": ["r²SCAN single point, 27 runs: from 10 s (6 atoms, 256 k-points) to 30 s (12 atoms, 128 k-points) on 4 vCPUs (AMD EPYC), summing to 9.4 min.", "r²SCAN single point, 23 runs (24 atoms, 64 k-points): 9 to 16 s each on 16 vCPUs (AMD EPYC), summing to 5.1 min.", "r²SCAN DFPT permittivity and Born charges with their ground state (6 atoms, 144 k-points, further k-points of its own for the field's response): 11 s on 4 vCPUs (Intel Xeon 6975P-C).", "phonopy, phonon spectrum and thermal properties from given force constants (6 atoms): 2 s on 4 vCPUs (Intel Xeon).", "phonopy, phonon density of states from given force constants (6 atoms): 1 s on 4 vCPUs (Intel Xeon).", "phonopy, phonon dispersion from given force constants (6 atoms): 2 s on 4 vCPUs (Intel Xeon).", "Together these used 2.0 vCPU-hours."]}}